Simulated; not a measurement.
{"formula": "AgHgF4", "space_group": "I4/mcm", "property": "Bader charges", "method": {"name": "r²SCAN, with Bader's analysis of the density", "program": "our DFT code", "known_error": "In our tests on over 100 crystals, our DFT code's and VASP's mean charges of an element differed by 0.01 e in the median, and by about 0.3 e at most, in perchlorates, where our DFT code's match a calculation with all the electrons."}, "notes": ["A Bader charge is not an oxidation state: in a salt it's usually smaller, and in an alloy it also counts how the atoms share the space.", "Our own script averages the atoms' charges, and gives any maximum of the density on a bond between two like atoms of a non-metal or metalloid to those atoms.", "The values leave out spin–orbit coupling.", "The remaining notes are on the crystal's structure and ground state.", "r²SCAN can choose the wrong magnetic order, or give one to a crystal that really has none."], "caution": "The crystal's structure or ground state is in some doubt; see the notes after the results.", "values": {"mean_charges_e": {"Ag": 1.27, "Hg": 1.4, "F": -0.67}, "mean_basin_volumes_Å3": {"Ag": 15.7, "Hg": 16.8, "F": 12.9}}, "structure": {"cell": {"a": 5.54, "c": 10.976}, "sites": [["Ag", "4d", 0, 0.5, 0], ["Hg", "4a", 0, 0, 0.25], ["F", "16l", 0.196, 0.696, 0.1307]], "relaxed_in": "r²SCAN", "starting_structure": "a calculated one, made by putting other elements into a structure from the Materials Project or the Crystallography Open Database and relaxing it with the learned potential PET-OMat"}, "ground_state": {"method": "r²SCAN", "program": "our DFT code", "energy_above_hull_meV_per_atom": 0, "magnetic_order": "antiferromagnetic"}, "notes_on_the_results": {"notes": ["The remaining notes are on the crystal's structure and ground state.", "Without a U, the gap in r²SCAN of a compound with moments on an open d shell can be several times too narrow."]}, "run_times": {"this_property": ["Our DFT code, r²SCAN single point with Bader charges (24 atoms, 128 k-points, spin-polarised): 35 s on 16 vCPUs (Intel Xeon)."]}}